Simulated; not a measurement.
{"formula": "K2AgVS4", "space_group": "Fddd", "property": "effective masses", "method": {"name": "r²SCAN+rVV10 without spin–orbit coupling or phonons, as the bare bands' conductivity masses, averaged over each edge's carriers at 300 K", "program": "The DFT code and BoltzTraP2 26.3.1"}, "notes": ["A carrier's mass is the harmonic mean over directions.", "The distance to the next band is the least at one k-point, among the states within 0.1 eV of the edge.", "Coordinates of k are in the reciprocal axes of the conventional cell.", "The remaining notes are on the crystal's structure and ground state.", "r²SCAN+rVV10 puts Cu's and Ag's filled d levels too high, so such a compound's gap is typically 0.6 to 1.1 eV too narrow, and can close."], "caution": "Some of these results are doubtful; see the notes after them.", "values": {"electron_mass_mₑ": 4.9, "electron_masses_by_direction_mₑ": {"along b": 3.5, "along a": 4.0, "along c": 13}, "electron_density_of_states_mass_mₑ": 5.6, "effective_density_of_conduction_states_at_300_K_per_cm3": 3.3e+20, "conduction_bottom_at": "Γ", "distance_to_the_next_conduction_band_eV": 0.0, "hole_mass_mₑ": 1.3, "hole_masses_by_direction_mₑ": {"along a": 0.77, "along b": 1.6, "along c": 3.0}, "hole_density_of_states_mass_mₑ": 2.2, "effective_density_of_valence_states_at_300_K_per_cm3": 8.3e+19, "valence_top_at": "near k = (0.49, 0, 0)", "distance_to_the_next_valence_band_eV": 0.04}, "structure": {"origin_choice": 2, "cell": {"a": 5.765, "b": 12.811, "c": 21.943}, "sites": [["K", "16g", 0.125, 0.125, 0.443], ["Ag", "8a", 0.125, 0.125, 0.125], ["V", "8b", 0.125, 0.125, 0.625], ["S", "32h", 0.0787, 0.2733, 0.9332]], "relaxed_in": "r²SCAN+rVV10", "starting_structure": "a measured one from the Crystallography Open Database"}, "ground_state": {"method": "r²SCAN+rVV10", "program": "dft", "energy_above_hull_meV_per_atom": 0, "magnetic_order": "none"}, "notes_on_the_results": {"on_the_method": {"known_error": "We have no test on bands as narrow as its electrons', whose masses depend strongly on the functional, and whose real carriers often hop as small polarons, while in our tests the holes' masses of nine semiconductors were 13% off HSE06's."}}, "run_times": {"this_property": ["r²SCAN+rVV10 single point with band energies, 5 runs (16 atoms, 32 k-points): from 9 s (bands at 42 k-points) to 23 s (bands at 320 k-points) on 16 vCPUs (AMD EPYC), summing to 95 s.", "r²SCAN+rVV10 single point with band energies (16 atoms, 32 k-points, bands at 1 k-point): 14 s on 4 vCPUs (AMD EPYC).", "BoltzTraP2, band interpolation and Boltzmann transport (16 atoms, 11 bands, 493 irreducible k-points): 6 s on 4 vCPUs (AMD EPYC).", "Together these used 27 vCPU-minutes."]}}